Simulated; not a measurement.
{"formula": "YMg14Fe", "space_group": "Amm2", "property": "electric field gradients and quadrupole couplings", "method": {"name": "r²SCAN", "program": "dft", "known_error": "These runs use the DFT code's usual PAW data, as the ground state did."}, "notes": ["The gradients are for atoms at rest. Vzz is the tensor's principal value of largest size. A coupling is the size of eQVzz/h, for the isotope's tabulated quadrupole moment Q (Stone, IAEA, INDC(NDS)-0833, 2021). A site's number counts its element's sites in the structure's order.", "The gradients are those of the magnetic state, whose order, uneven filling of the orbitals or slight distortion can give a site a gradient or an asymmetry that the structure's symmetry forbids. Where it makes a site's atoms differ, the largest is given. An NQR line leaves out the hyperfine field of that order, which would split it.", "The remaining notes are on the crystal's structure and ground state.", "r²SCAN puts the magnetic metals Cr, Fe and Co too low in energy beside many of their compounds, so one that has been made can seem unstable, most of all where that element is among its competing phases.", "r²SCAN can give a metal moments that are too large, or that the real one lacks, and can choose the wrong order."], "caution": "Some of these results are doubtful; see the notes after them.", "structure": {"cell": {"a": 10.236, "b": 6.235, "c": 11.308}, "sites": [["Y", "2a", 0, 0, 0], ["Mg", "2b", 0.5, 0, 0.0122], ["Mg", "2b", 0.5, 0, 0.5092], ["Mg", "4c", 0.2277, 0, 0.3577], ["Mg", "4c", 0.2593, 0, 0.8463], ["Mg", "4d", 0, 0.24, 0.7477], ["Mg", "4e", 0.5, 0.2453, 0.2609], ["Mg", "8f", 0.2494, 0.2466, 0.5978], ["Fe", "2a", 0, 0, 0.5192]], "relaxed_in": "r²SCAN", "starting_structure": "a calculated one from the Alexandria database"}, "values": {"sites": {"Y": {"Vzz_1e21_V_per_m2": 3.97, "asymmetry": 0.88}, "Mg1": {"Vzz_1e21_V_per_m2": 0.34, "asymmetry": 0.41, "Vzz_axis": "along a", "isotope": "25Mg", "quadrupole_coupling_size_MHz": 1.62, "highest_NQR_line_MHz": 0.471}, "Mg2": {"Vzz_1e21_V_per_m2": 0.4, "asymmetry": 0.06, "Vzz_axis": "along c", "isotope": "25Mg", "quadrupole_coupling_size_MHz": 1.93, "highest_NQR_line_MHz": 0.578}, "Mg3": {"Vzz_1e21_V_per_m2": 0.38, "asymmetry": 0.82, "Vzz_axis": "at 87° to its shortest bond (to Fe)", "isotope": "25Mg", "quadrupole_coupling_size_MHz": 1.85, "highest_NQR_line_MHz": 0.505}, "Mg4": {"Vzz_1e21_V_per_m2": -0.4, "asymmetry": 0.02, "Vzz_axis": "towards a neighbouring Y", "isotope": "25Mg", "quadrupole_coupling_size_MHz": 1.92, "highest_NQR_line_MHz": 0.575}, "Mg5": {"Vzz_1e21_V_per_m2": -1.27, "asymmetry": 0.23, "Vzz_axis": "towards a neighbouring Y", "isotope": "25Mg", "quadrupole_coupling_size_MHz": 6.12, "highest_NQR_line_MHz": 1.82}, "Mg6": {"Vzz_1e21_V_per_m2": 0.27, "asymmetry": 0.55, "Vzz_axis": "at 38° to its shortest bond (to Mg)", "isotope": "25Mg", "quadrupole_coupling_size_MHz": 1.3, "highest_NQR_line_MHz": 0.371}, "Mg7": {"Vzz_1e21_V_per_m2": -0.48, "asymmetry": 0.93, "Vzz_axis": "at 49° to its shortest bond (to Mg)", "isotope": "25Mg", "quadrupole_coupling_size_MHz": 2.33, "highest_NQR_line_MHz": 0.622}, "Fe": {"Vzz_1e21_V_per_m2": -3.85, "asymmetry": 0.03}}}, "ground_state": {"method": "r²SCAN", "program": "dft", "energy_above_hull_meV_per_atom": 95, "magnetic_order": "ferromagnetic", "kind_of_order_is_decided_in_this_method": false}, "notes_on_the_results": {"notes": ["At Mg1, a coarser mesh of k-points changes the gradient by 9%.", "At Mg2, a coarser mesh of k-points changes the gradient by 7%.", "At Mg6, a coarser mesh of k-points changes the gradient by 14%.", "At Y and Fe, a coarser mesh of k-points may change the gradient by up to a quarter, or by 0.04 × 10²¹ V/m² where it is small.", "Where the asymmetry is near 1, Vzz's sign and axis say little.", "The remaining notes are on the crystal's structure and ground state.", "Learned potentials relaxed some other structures of this formula and put them higher, and DFT didn't calculate them, so one may still be lower.", "The magnetic order is undecided, since the lowest states are too close to rank with confidence."]}, "run_times": {"this_property": ["r²SCAN single point with electric field gradients (16 atoms, 600 k-points, spin-polarised): 2.4 min on 16 vCPUs (Intel Xeon).", "r²SCAN single point with electric field gradients on a coarser k-mesh as a check (16 atoms, 288 k-points, spin-polarised): 2.5 min on 16 vCPUs (Intel Xeon).", "Together these used 78 vCPU-minutes."]}}